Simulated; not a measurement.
{"formula": "AuI3", "space_group": "P-1", "property": "relaxed structure and formation energy", "method": {"name": "r²SCAN+rVV10", "program": "dft", "known_error": "On crystals of molecules or chains in our tests, it missed measured formation enthalpies by 0.07 eV per atom and volumes by 3% on average. Its competing phases and elements may have used any of our builds. Put on one zero, their energies agreed within 0.13 meV per atom in nine of ten, but about one magnetic run in fifty ended in another state."}, "notes": ["The values with spin–orbit coupling rest on a further run, with no atom moved. All the others leave it out.", "The hull is built from a list of measured and predicted phases of these elements, in the same method. Most of those were relaxed by a learned potential and then loosely by DFT, which in a few left the potential's cell as it was.", "In our tests the cohesive energies of 22 transition metals missed by 0.4 eV per atom on average, and a compound carries its elements' errors in proportion.", "The cohesive energy is relative to free atoms, and not to free molecules.", "A label such as I1 counts that element's sites, in the structure's order.", "The formation energy is relative to fcc Au and solid I₂.", "Another structure of this formula may hold other molecules, as an isomer does, and then isn't a form of the same compound."], "caution": "Some of these results are doubtful; see the notes after them.", "structure": {"cell": {"a": 6.818, "b": 6.986, "c": 7.061, "alpha": 69.49, "beta": 79.16, "gamma": 73.05}, "sites": [["Au", "2i", 0.0092, 0.1636, 0.1722], ["I", "2i", 0.2368, 0.5138, 0.7247], ["I", "2i", 0.2508, 0.8275, 0.0764], ["I", "2i", 0.2832, 0.1475, 0.4008]], "relaxed_in": "r²SCAN+rVV10", "before_relaxation": {"source": "a calculated one from the Open Quantum Materials Database", "space_group": "P-1", "cell": {"a": 7.305, "b": 7.369, "c": 7.465, "alpha": 74.13, "beta": 86.68, "gamma": 69.68}, "sites": [["Au", "2i", 0.0205, 0.1583, 0.1693], ["I", "2i", 0.2101, 0.5166, 0.7411], ["I", "2i", 0.2508, 0.8243, 0.0786], ["I", "2i", 0.2901, 0.1334, 0.4119]]}}, "values": {"formation_energy_eV_per_atom": -0.042, "energy_above_hull_meV_per_atom": 7, "cohesive_energy_eV_per_atom": 2.09, "band_gap_eV": 0.35, "gap_is_direct": false, "least_direct_gap_eV": 0.66, "density_g_per_cm3": 6.4, "volume_Å3_per_atom": 37.49, "magnetic_order": "none", "formation_energy_with_spin_orbit_eV_per_atom": -0.036, "band_gap_with_spin_orbit_eV": 0.32, "least_direct_gap_with_spin_orbit_eV": 0.59, "dimensions_of_bonding": 0, "is_polar": false, "nearest_neighbours_Å": {"Au–I": 2.63}, "neighbours": {"Au": "4 I at 2.63 to 2.69 Å [AuI₄ square, angles 86 to 93°]", "I1": "1 Au at 2.63 Å", "I2": "2 Au at 2.67 and 2.69 Å (94° apart)", "I3": "1 Au at 2.64 Å"}, "shortest_distances_of_other_pairs_Å": {"Au–Au": 3.92}, "lowest_mixture_of_other_formulas": [{"formula": "AuI5", "space_group": "C2/c", "share_of_atoms": 0.5, "formation_energy_eV_per_atom": -0.026, "structure_is_by_analogy": true}, {"formula": "AuI2", "space_group": "P-1", "share_of_atoms": 0.5, "formation_energy_eV_per_atom": -0.03, "structure_is_by_analogy": true}], "energy_above_that_mixture_meV_per_atom": -15}, "notes_on_the_results": {"notes": ["DFT reaches this structure both by itself and after a learned potential has taken the relaxation's first steps. No distortion of lower symmetry was looked for, except any that an order of spins or orbitals brings, so the crystal may be unstable against one.", "With a gap as narrow as this crystal's, r²SCAN+rVV10 can put the wrong valley lowest, as it does in Ge.", "Through its 4 I, Au shares an edge with 1 Au.", "The strongest bonds, judged by their lengths, form separate Au₂I₆ groups, and the shortest contact between those is I–I at 3.31 Å.", "The crystal lies 7 meV per atom above another structure of this formula, one built by analogy with a form of AuBr₃, in space group P2_1/c. That structure has a formation energy of −0.049 eV per atom and 37.1 Å³ per atom, and is listed with 32 atoms in its primitive cell. On its own mesh of k-points, that structure's gap is 0.5 eV in r²SCAN+rVV10 (a full calculation, which looks between those k-points, may find it up to 1 eV narrower, or closed).", "No moments survive from a start with parallel spins.", "The band gap is indirect, from the zone-boundary point k = (0.5, 0, 0) to the zone-boundary point k = (0.5, 0.5, 0). The least direct gap lies at the zone-boundary point k = (0.5, 0, 0). Here k is in the reciprocal axes of the conventional cell.", "Spin–orbit coupling changes the gap by at most a third, and on average narrows the direct gaps by under a third of the least one, so the bands are taken not to be inverted by it.", "In r²SCAN+rVV10, a gap as narrow as this crystal's is often half the real one, or less."]}, "run_times": {"relaxation_and_ground_state": ["The learned potential PET-MAD, first guess at the structure, which DFT may not use (8 atoms): 13 s on 4 vCPUs (AMD EPYC).", "r²SCAN+rVV10 single point, 3 runs (8 atoms): from 12 s (45 k-points, light settings) to 24 s (36 k-points, spin-polarised) on 4 vCPUs (Intel Xeon), summing to 51 s.", "r²SCAN+rVV10 single point, 4 runs (8 atoms): from 5 s (36 k-points, spin-polarised) to 15 s (192 k-points) on 16 vCPUs, summing to 41 s.", "r²SCAN+rVV10 relaxation, 5 runs (8 atoms): from 4 s (36 k-points, 2 steps) to 42 s (4×4×4 k-mesh, 10 steps) on 16 vCPUs, summing to 2.1 min.", "r²SCAN+rVV10 single point with band energies, 3 runs (8 atoms, 80 k-points): from 5 s (bands at 30 k-points) to 26 s (bands at 118 k-points) on 16 vCPUs, summing to 56 s.", "r²SCAN+rVV10+SOC single point with band energies, 2 runs (8 atoms, 45 k-points): 10 s (with a search for the band edges over many further k-points) and 30 s (bands at 12 k-points) on 16 vCPUs.", "Together these used 74 vCPU-minutes."]}}